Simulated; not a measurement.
{"formula": "Cu4CdZnSn2S8", "space_group": "P-42m", "property": "point defect", "of": {"defect": "Mg on Cu's site"}, "method": {"name": "r²SCAN supercell at one k-point, searched from several starting structures in PBEsol, corrected for its size, and set against HSE06's band edges", "program": "VASP 6.6.1, with our DFT code for the band edges and the permittivity, and pydefect 0.10.1 for the correction"}, "notes": ["Only the nearest neighbours are listed, so longer bonds may be left out.", "The remaining notes are on the crystal's structure and ground state.", "r²SCAN puts Cu's and Ag's filled d levels too high, so such a compound's gap is typically 0.6 to 1.1 eV too narrow, and can close."], "caution": "Some of these results are doubtful; see the notes after them.", "structure": {"cell": {"a": 5.488, "c": 10.894}, "sites": [["Cu", "4m", 0, 0.5, 0.256], ["Cd", "1a", 0, 0, 0], ["Zn", "1b", 0.5, 0.5, 0.5], ["Sn", "1c", 0, 0, 0.5], ["Sn", "1d", 0.5, 0.5, 0], ["S", "4n", 0.2569, 0.2569, 0.142], ["S", "4n", 0.2558, 0.2558, 0.6303]], "relaxed_in": "r²SCAN", "starting_structure": "a calculated one from the Materials Project"}, "values": {"host_band_gap_eV": 1.14, "stable_charges": [1, 0], "transition_levels": [{"charges": "+1/0", "above_valence_band_eV": 1.12, "below_conduction_band_eV": 0.01, "kind": "shallow donor"}], "formation_energy_with_fermi_level_at_valence_band_top_eV": {"+1": -0.15, "0": 0.97, "-1": 2.67}, "formation_energy_with_fermi_level_in_mid_gap_eV": 0.42, "growth_for_these_energies": {"favours_the_defect": "most", "chemical_potentials_from_elements_at_0_K_eV": {"Mg": -2.52, "Cu": 0.0}, "in_equilibrium_with": ["the phases into which the crystal would decompose, in its place", "solid SnS from the Materials Project", "solid Cu₃SnS₄ from Alexandria", "solid MgS from the Materials Project"]}}, "ground_state": {"method": "r²SCAN", "program": "our DFT code", "energy_above_hull_meV_per_atom": 10, "magnetic_order": "none"}, "notes_on_the_results": {"notes": ["Charges from +1 to −1 were calculated, in a supercell of 64 atoms whose images lie 11.0 Å apart. There, at one mean-value k-point, away from Γ, VASP relaxed eleven defect structures with PBEsol, and then, with r²SCAN, the best at each charge that the defect held. A relaxation stops, often at its first step in the second functional, once it is predicted to gain under 4 meV more in the first or 8 meV in the second, and that gain is counted. One that runs out of steps may have up to 50 meV left. The size correction (after Kumagai and Oba) uses a static permittivity of 11.0 to 11.5 by axis, from our DFT code's perturbation theory with r²SCAN. That functional gives this crystal a direct gap of only 0.31 eV, so the permittivity is a rough one, from a coarse k-mesh that avoids the points of high symmetry.", "Aligned by the mean electrostatic potential, HSE06's valence-band top lies 0.68 eV below r²SCAN's, and its conduction-band bottom 0.12 eV above r²SCAN's, whose gap is 0.33 eV with the supercell's settings. These values leave out spin–orbit coupling, which narrows the ground state's gap by 0.02 eV. Unless it is said below, a deep level stays put while those edges move, so its depth changes by that edge's shift.", "The level (+1/0) is shallow: no deeper state of its electron was found by a search that began in PBEsol, and a hydrogen-like model with a calculated band mass of 0.13 free-electron masses binds it by roughly 0.014 eV. No negative state was found to be stable in the gap (though the crossing (+1/−1) lies only 0.27 eV inside the conduction band).", "At a charge of +1, it has 4 S at 2.42 Å, where Cu had 4 S at 2.30 Å.", "At a charge of −1 it or the atoms near it can rearrange, but the best such structure that was found misses being stable by 0.56 eV where it comes nearest: it has 4 S at 2.39 to 2.46 Å, where Cu had 4 S at 2.30 Å, and one S atom has moved 1.1 Å off its site.", "These energies put the crystal 10 meV per atom above its competing phases of other formulas, which is within the functional's error, so it is taken as level with them, which narrows the chemical potentials' range or fixes them.", "At a charge of −1 the extra electrons spread widely from each of the search's usual starting structures that settled in PBEsol, whose conduction band lies too low. So four distorted starting structures were relaxed again at a k-point where that band lies 0.30 eV higher. The lowest structure that kept those electrons localised was relaxed in r²SCAN at the usual k-point, and kept them there too.", "With the Fermi level less than 0.15 eV above the valence-band top its energy is below zero, so it would form until it had pushed the Fermi level back."], "on_the_method": {"known_error": "Twenty donors' levels were 0.15 eV from measured ones on average, but the seven deeper than 0.1 eV were 0.4 off and the worst 1.4; formation energies were 0.5 eV off for Schottky and Frenkel pairs, nearly all in halides, and a like calculation of neutral oxygen vacancies was 0.8 eV off."}}, "run_times": {"this_property": ["Our DFT code, r²SCAN single point (16 atoms, 36 k-points): 11 s on 4 vCPUs (Intel Xeon).", "Our DFT code, HSE06 single point with band energies (16 atoms, 75 k-points, bands at 4 k-points): 4.2 min on 16 vCPUs (Intel Xeon).", "Our DFT code, r²SCAN single point with band energies (16 atoms, 64 k-points, bands at 4 k-points): 12 s on 4 vCPUs (Intel Xeon).", "Our DFT code, r²SCAN DFPT permittivity and Born charges with their ground state (16 atoms, 32 k-points): 3.0 min on 16 vCPUs (Intel Xeon).", "Our DFT code, r²SCAN DFPT Γ-point phonons with their ground state (16 atoms, 32 k-points): 17 min on 16 vCPUs (Intel Xeon).", "pydefect, finite-size charge corrections, 12 runs: 2 to 4 s each on 4 vCPUs (AMD EPYC), summing to 35 s.", "Its runs, timed or not, include those on the perfect crystal, and any on an element, but not those behind its hull of competing phases."]}}